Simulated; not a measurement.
{"formula": "CrPaSi2O8", "space_group": "I-4m2", "property": "band gap", "method": {"name": "HSE06, without phonons or spin–orbit coupling, but for the values that name the coupling", "program": "dft", "known_error": "In our tests on 44 magnetic insulators of 3d metals, HSE06 missed the measured gap, mostly an edge of absorption, by 0.7 eV on average, and was usually too wide."}, "notes": ["Whether the gap is direct is judged in the zone of the magnetic cell, which is twice as large as the crystal's primitive cell and folds its bands.", "Excitations within a partly filled d shell can absorb light far below this gap.", "That is with the moments along c, and is only an estimate, since a magnet's band edges may be other states in the two methods.", "The remaining notes are on the crystal's structure and ground state.", "Few compounds of Pa have been made, so a missing competing phase is likelier than usual.", "r²SCAN+U can choose the wrong magnetic order, or give one to a crystal that really has none."], "values": {"band_gap_eV": 3.02, "gap_type": "indirect", "least_direct_gap_eV": 3.09, "band_gap_with_spin_orbit_eV": 3.0, "sizes_of_the_largest_moments_within_atomic_spheres_μB": {"Cr": 2.58}}, "structure": {"cell": {"a": 6.636, "c": 6.165}, "sites": [["Cr", "2a", 0, 0, 0], ["Pa", "2c", 0, 0.5, 0.25], ["Si", "2b", 0, 0, 0.5], ["Si", "2d", 0, 0.5, 0.75], ["O", "8i", 0.1813, 0, 0.6741], ["O", "8i", 0.3105, 0, 0.0767]], "relaxed_in": "r²SCAN+U (U = 1 eV on Cr)", "starting_structure": "a calculated one from the Alexandria database"}, "ground_state": {"method": "r²SCAN+U", "program": "dft", "energy_above_hull_meV_per_atom": 205, "band_gap_eV": 1.69, "band_gap_with_spin_orbit_eV": 1.67, "magnetic_order": "antiferromagnetic"}, "notes_on_the_results": {"notes": ["The gap with spin–orbit coupling is HSE06's, less the 0.02 eV that the coupling takes from the gap in r²SCAN+U on this structure."]}, "run_times": {"this_property": ["HSE06 single point with band energies (24 atoms, 36 k-points, bands at 4 k-points, spin-polarised): 3.5 min on 16 vCPUs (Intel Xeon)."]}}